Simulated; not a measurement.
{"formula": "Zr", "space_group": "Im-3m", "property": "plasma frequency and Fermi velocity", "method": {"name": "r²SCAN", "program": "The DFT code and BoltzTraP2 26.3.1", "known_error": "In our tests on 28 metals, its plasma frequencies missed the measured ones by 13% in the median and were mostly too high, most of all in the magnets Fe and FeSn, at 1.7 and 2.6 times the measured."}, "notes": ["BoltzTraP2 interpolated the bands from 752 irreducible k-points. The sums over the Fermi surface are at 300 K, without spin–orbit coupling. The plasma frequency is Drude's, unscreened. All electrons are taken to have one mean free path λ, which isn't calculated. Correlations that make electrons heavier are left out.", "The remaining notes are on the crystal's structure and ground state.", "A real form can lie above another if it is made at high pressure or temperature. DFT can also misrank two forms, as r²SCAN puts rutile above anatase, and hcp Co above bcc."], "structure": {"cell": {"a": 3.579}, "sites": [["Zr", "2a", 0, 0, 0]], "relaxed_in": "r²SCAN", "starting_structure": "a calculated one from the Materials Project"}, "values": {"plasma_frequency_eV": 6.3, "rms_fermi_velocity_1e5_m_per_s": 4.49, "resistivity_times_mean_free_path_1e-16_ohm_m2": 5.81}, "ground_state": {"method": "r²SCAN", "program": "dft", "energy_above_hull_meV_per_atom": 131, "magnetic_order": "none"}, "notes_on_the_results": {"notes": ["The remaining notes are on the crystal's structure and ground state.", "Another structure of this formula, a measured one (COD 9008523) in space group P6_3/mmc, lies 119 meV per atom below the crystal."]}, "run_times": {"this_property": ["r²SCAN single point with band energies, 5 runs (1 atom, 13×13×13 k-mesh): from 4 s to 7 s (both of those: bands at 320 k-points) on 4 vCPUs, summing to 25 s.", "BoltzTraP2, band interpolation and Boltzmann transport, 3 runs (1 atom, 2 bands): from 6 s (286 irreducible k-points) to 11 s (752 irreducible k-points) on 4 vCPUs (Intel Xeon), summing to 25 s.", "Together these used 3.3 vCPU-minutes."]}}